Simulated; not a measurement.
{"formula": "YbPuGe2O7", "space_group": "C2", "property": "Bader charges", "method": {"name": "r²SCAN+U (U = 1 eV on Pu), with Bader's analysis of the density", "program": "our DFT code", "known_error": "In our tests on over 100 crystals, our DFT code's and VASP's mean charges of an element differed by 0.01 e in the median, and by about 0.3 e at most, in perchlorates, where our DFT code's match a calculation with all the electrons."}, "notes": ["A Bader charge is not an oxidation state: in a salt it's usually smaller, and in an alloy it also counts how the atoms share the space.", "Our own script averages the atoms' charges, and gives any maximum of the density on a bond between two like atoms of a non-metal or metalloid to those atoms.", "The values leave out spin–orbit coupling.", "The remaining notes are on the crystal's structure and ground state.", "r²SCAN binds trivalent Yb too weakly, by about 0.6 eV for each Yb atom beyond its usual error, and divalent YbCl₂ by 0.4, in our tests against measurement. It also puts Yb's filled 4f levels too high, which narrows the gap of a compound of divalent Yb or closes it.", "r²SCAN+U can choose the wrong magnetic order, or give one to a crystal that really has none."], "caution": "Some of these results are doubtful; see the notes after them.", "values": {"mean_charges_e": null}, "structure": {"cell": {"a": 7.13, "b": 9.13, "c": 4.938, "beta": 101.09}, "sites": [["Yb", "2a", 0, 0, 0], ["Pu", "2a", 0, 0.6066, 0], ["Ge", "4c", 0.2237, 0.3121, 0.415], ["O", "2b", 0, 0.3557, 0.5], ["O", "4c", 0.1131, 0.803, 0.2733], ["O", "4c", 0.257, 0.4671, 0.2207], ["O", "4c", 0.276, 0.6532, 0.782]], "relaxed_in": "r²SCAN+U (U = 1 eV on Pu)", "starting_structure": "a calculated one from the Alexandria database"}, "ground_state": {"method": "r²SCAN+U", "program": "our DFT code", "energy_above_hull_meV_per_atom": 32, "magnetic_order": "ferrimagnetic", "kind_of_order_is_decided_in_this_method": false}, "notes_on_the_results": {"notes": ["A run for this analysis departs from the ground state's: the energy differs by over 25 meV per atom and a moment differs by 1.32 μB. So one of the two isn't converged, or they are in different states. For that reason its figures, which follow, don't count as the crystal's values.", "Bader charges, in e, as each element's mean: Yb +2.07, Pu +2.34, Ge +2.49 and O −1.34.", "The atoms' regions have mean volumes, in Å³, of: Yb 13.4, Pu 18.7, Ge 7.8 and O 15.7.", "The remaining notes are on the crystal's structure and ground state.", "The crystal's relaxation moved far from the starting structure.", "The ground state's moments on plutonium are the spins alone, without the orbital moments that spin–orbit coupling brings. The real moments on plutonium, and their order, may be quite different, or they may vanish.", "The magnetic order is undecided, since the lowest states are too close to rank with confidence.", "The ground state's Fermi level lies about 0.1 eV above a gap of about 0.7 eV, with 1 electron between them for every 11 atoms, and about 0.1 eV below a gap of about 1.3 eV, with 1 hole between them for every 11 atoms.", "The crystal comes out as a metal with its U, which suits insulators: a U favours moments, and an order of charges or orbitals that would open a gap can be missed."]}, "run_times": {"this_property": ["Our DFT code, r²SCAN+U single point with Bader charges (11 atoms, 576 k-points, spin-polarised): 17 min on 16 vCPUs (Intel Xeon)."]}}